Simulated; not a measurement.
{"formula": "Al2BiSb", "space_group": "I-42d", "property": "point defect", "of": {"defect": "Tb on Al's site"}, "method": {"name": "r²SCAN+rVV10 supercell at one k-point, searched from several starting structures in PBEsol, corrected for its size, and set against HSE06's band edges, with the 4f electrons of Tb held in the core, as many as Tb³⁺ has", "program": "VASP 6.6.1, with our DFT code for the band edges and the permittivity, and pydefect 0.10.1 for the correction", "known_error": "This sort of defect wasn't checked systematically, but donors' levels deeper than 0.1 eV were 0.4 eV from measured ones on average, and anion vacancies' 0.6 eV; any level at which the 4f shell of Tb gains or loses an electron is missing, and so is any charge that needs one; formation energies were 0.5 eV off for Schottky and Frenkel pairs, nearly all in halides, and a like calculation of neutral oxygen vacancies was 0.8 eV off."}, "notes": ["Charges from +2 to −4 were calculated, in a supercell of 48 atoms whose images lie 11.7 Å apart. There, at one mean-value k-point, away from Γ, VASP relaxed 28 defect structures with PBEsol, and then, with r²SCAN+rVV10, the best at each charge that the defect held. A relaxation stops, often at its first step in the second functional, once it is predicted to gain under 4 meV more in the first or 8 meV in the second, and that gain is counted. One that runs out of steps may have up to 50 meV left. The size correction (after Kumagai and Oba) uses a static permittivity of 13.4.", "The 4f electrons of Tb are held in the core, so any band edge, level or trapping that they would bring is left out.", "The remaining notes are on the crystal's structure and ground state.", "The ground state's two gaps alone don't show whether spin–orbit coupling has inverted the bands.", "Without spin–orbit coupling, the gap in r²SCAN+rVV10 of a compound of Pb, Bi or Po can be far wider than the real one, as it is in PbTe and Bi₂Te₃.", "With spin–orbit coupling a gap in r²SCAN+rVV10 is usually too narrow, unless the bands are inverted, so it needn't be nearer the real one than the gap without."], "caution": "Some of these results are doubtful; see the notes after them.", "values": {"host_band_gap_eV": 1.26, "stable_charges": [0], "transition_levels": [], "formation_energy_with_fermi_level_at_valence_band_top_eV": {"0": 1.91, "-1": 3.3, "-2": 4.88}, "formation_energy_with_fermi_level_in_mid_gap_eV": 1.91, "growth_for_these_energies": {"favours_the_defect": "most", "chemical_potentials_from_elements_at_0_K_eV": {"Tb": -2.34, "Al": 0.0}, "in_equilibrium_with": ["the phases into which the crystal would decompose, in its place", "elemental Al", "elemental Bi", "solid AlSb from the Materials Project", "solid Tb₅BiSb₄ (structure by analogy)"]}}, "structure": {"cell": {"a": 6.247, "c": 12.489}, "sites": [["Al", "8d", 0.2591, 0.25, 0.125], ["Bi", "4a", 0, 0, 0], ["Sb", "4b", 0, 0, 0.5]], "relaxed_in": "r²SCAN+rVV10", "starting_structure": "a calculated one from the Alexandria database"}, "ground_state": {"method": "r²SCAN+rVV10", "program": "our DFT code", "energy_above_hull_meV_per_atom": 14, "magnetic_order": "none"}, "notes_on_the_results": {"notes": ["Aligned by the mean electrostatic potential, HSE06's valence-band top lies 0.19 eV below r²SCAN+rVV10's, and its conduction-band bottom 0.01 eV below r²SCAN+rVV10's, whose gap is 1.08 eV with the supercell's settings. These values leave out spin–orbit coupling, which narrows the ground state's gap by 0.39 eV. Unless it is said below, a deep level stays put while those edges move, so its depth changes by that edge's shift.", "The defect is neutral at every Fermi level, with no level in the gap. No negative state was found to be stable in the gap (though the crossing (0/−1) lies only 0.12 eV inside the conduction band).", "At a charge of 0, it has 3 Sb at 2.97 to 3.33 Å, 3 Bi at 3.00 to 3.37 Å and 3 Al at 3.08 to 3.10 Å, where Al had 2 Sb at 2.67 Å and 2 Bi at 2.74 Å (of which 1 Bi is now 4.48 Å away), and lies 2.2 Å off the site.", "At a charge of −2 it or the atoms near it can rearrange, but the best such structure that was found misses being stable by 0.44 eV where it comes nearest: it has 2 Al at 2.96 to 3.57 Å, 2 Sb at 2.97 to 3.02 Å and 2 Bi at 3.09 to 3.21 Å, where Al had 2 Sb at 2.67 Å and 2 Bi at 2.74 Å, and lies 0.9 Å off the site, and one Al atom has moved 1.8 Å towards the defect's site, and two Bi have formed a bond of 3.38 Å.", "These energies put the crystal 14 meV per atom above its competing phases of other formulas, which is within the functional's error, so it is taken as level with them, which narrows the chemical potentials' range or fixes them.", "With the Fermi level at the valence-band top, the formation energy is 6.81 eV at a charge of −3 and 8.46 eV at −4. By these runs those charges are never stable, and in a larger cell the defect may not keep them.", "At a charge of 0 it has moved so far that it is really an interstitial beside a vacancy. An electron that might trap itself beside it wasn't sought. Only the nearest neighbours are listed, so longer bonds may be left out."]}, "run_times": {"this_property": ["Our DFT code, r²SCAN single point, 2 runs (8 atoms): 5 s (36 k-points) and 8 s (147 k-points) on 4 vCPUs (AMD EPYC).", "Our DFT code, r²SCAN single point with band energies, 2 runs (8 atoms, 36 k-points): 6 s (bands at 14 k-points) and 10 s (bands at 49 k-points) on 4 vCPUs (AMD EPYC).", "Our DFT code, HSE06 single point with band energies (8 atoms, 75 k-points, bands at 3 k-points): 60 s on 16 vCPUs (AMD EPYC).", "Our DFT code, r²SCAN single point with band energies (8 atoms, 75 k-points, bands at 4 k-points): 6 s on 4 vCPUs (AMD EPYC).", "Our DFT code, r²SCAN DFPT Γ-point phonons, permittivity and Born charges with their ground state (8 atoms, 5×5×5 k-mesh, 9×9×9 k-mesh for the density and further k-points of its own for the field's response): 75 s on 16 vCPUs (AMD EPYC).", "pydefect, finite-size charge corrections, 29 runs: 2 to 4 s each on 4 vCPUs (Intel Xeon), summing to 75 s.", "Its runs, timed or not, include those on the perfect crystal, and any on an element, but not those behind its hull of competing phases."]}}